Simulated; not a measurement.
{"formula": "YSc3Au4", "space_group": "R-3m", "property": "relaxed structure and formation energy", "method": {"name": "r²SCAN", "program": "our DFT code", "known_error": "On alloys and other crystals with few anions or none in our tests, it missed measured formation enthalpies by 0.05 eV per atom and volumes by 1.5% on average. Its competing phases and elements may have used any of our builds. Put on one zero, their energies agreed within 0.13 meV per atom in nine of ten, but about one magnetic run in fifty ended in another state."}, "notes": ["A learned potential took the relaxation's first steps, and DFT finished it. No distortion of lower symmetry was looked for, except any that an order of spins or orbitals brings, so the crystal may be unstable against one.", "The values with spin–orbit coupling rest on a further run, with no atom moved. All the others leave it out. In our tests on six compounds, our DFT code and VASP differed by 0.01 eV per atom on average in the coupling's effect on the formation energy.", "The hull is built from a list of measured and predicted phases of these elements, in the same method. Most of those were relaxed by a learned potential and then loosely by DFT, which in a few left the potential's cell as it was.", "In our tests the cohesive energies of 22 transition metals missed by 0.4 eV per atom on average, and a compound carries its elements' errors in proportion.", "The states at the Fermi level are averaged over about 0.1 eV.", "A label such as Sc1 counts that element's sites, in the structure's order.", "The formation energy is relative to hcp Y (ferromagnetic in r²SCAN, unlike the real metal; the moments lower that metal by about 40 meV per Y atom), hcp Sc (ferromagnetic in r²SCAN, unlike the real metal; the moments lower that metal by about 40 meV per Sc atom) and fcc Au.", "Our list of phases has no other structure of this formula, so none was compared."], "structure": {"cell": {"a": 4.808, "c": 24.47}, "sites": [["Y", "3a", 0, 0, 0], ["Sc", "3b", 0, 0, 0.5], ["Sc", "6c", 0, 0, 0.2469], ["Au", "6c", 0, 0, 0.1265], ["Au", "6c", 0, 0, 0.3856]], "relaxed_in": "r²SCAN", "before_relaxation": {"source": "a calculated one from the Alexandria database", "space_group": "R-3m", "cell": {"a": 4.852, "c": 24.447}, "sites": [["Y", "3a", 0, 0, 0], ["Sc", "3b", 0, 0, 0.5], ["Sc", "6c", 0, 0, 0.2478], ["Au", "6c", 0, 0, 0.128], ["Au", "6c", 0, 0, 0.3838]]}}, "values": {"formation_energy_eV_per_atom": -0.861, "energy_above_hull_meV_per_atom": 24, "cohesive_energy_eV_per_atom": 4.6, "band_gap_eV": 0.0, "states_at_fermi_level_per_eV_per_atom": 0.56, "unenhanced_sommerfeld_coefficient_mJ_per_K2_per_mol_of_atoms": 1.31, "density_g_per_cm3": 10.29, "volume_Å3_per_atom": 20.41, "magnetic_order": "none", "formation_energy_with_spin_orbit_eV_per_atom": -0.894, "band_gap_with_spin_orbit_eV": 0.0, "states_at_fermi_level_with_spin_orbit_per_eV_per_atom": 0.58, "dimensions_of_bonding": 3, "is_polar": false, "nearest_neighbours_Å": {"Sc–Au": 2.8, "Y–Au": 3.06}, "neighbours": {"Y": "8 Au (6 at 3.06 and 2 at 3.09 Å) and 6 Sc at 3.49 Å", "Sc1": "8 Au (2 at 2.80 and 6 at 2.94 Å) and 6 Sc at 3.40 Å", "Sc2": "8 Au (7 at 2.90 to 2.95 and 1 at 3.39 Å), 3 Sc at 3.40 Å and 3 Y at 3.49 Å", "Au1": "7 Sc (6 at 2.94 and 1 at 2.95 Å), 1 Y at 3.09 Å and 6 Au (3 at 3.32 and 3 at 3.40 Å)", "Au2": "5 Sc (1 at 2.80, 3 at 2.90 and 1 at 3.39 Å), 3 Y at 3.06 Å and 3 Au at 3.32 Å"}, "lowest_mixture_of_other_formulas": [{"formula": "ScAu", "space_group": "Cmcm", "share_of_atoms": 0.75, "formation_energy_eV_per_atom": -0.86, "structure_is_by_analogy": true}, {"formula": "YAu", "space_group": "Cmcm", "share_of_atoms": 0.25, "formation_energy_eV_per_atom": -0.957, "structure_is_from": "the Materials Project"}], "energy_above_that_mixture_meV_per_atom": 24}, "notes_on_the_results": {"notes": ["The ScAu in the mixture lies 5 meV per atom below a measured form, which is in space group Pm-3m (COD 1510291).", "No lower state came from starting with parallel or opposed spins."]}, "run_times": {"relaxation_and_ground_state": ["The learned potential PET-MAD, first guess at the structure, which DFT may not use (8 atoms): 15 s on 4 vCPUs (AMD EPYC).", "Our DFT code, r²SCAN single point, 8 runs (8 atoms): from 8 s (242 k-points, light settings) to 17 s (242 k-points, spin-polarised, light settings) on 4 vCPUs (AMD EPYC), summing to 1.8 min.", "Our DFT code, r²SCAN single point, 4 runs (16 atoms, spin-polarised, light settings): from 9 s (121 k-points) to 23 s (128 k-points) on 16 vCPUs (AMD EPYC), summing to 59 s.", "Our DFT code, r²SCAN relaxation (8 atoms, 256 k-points, 5 steps): 16 s on 4 vCPUs (AMD EPYC).", "Our DFT code, r²SCAN single point with band energies (8 atoms, 256 k-points, bands at 154 k-points): 12 s on 16 vCPUs (AMD EPYC).", "Our DFT code, r²SCAN single point with density of states (8 atoms, 108 k-points, 864-point k-mesh for the density of states): 14 s on 4 vCPUs (AMD EPYC).", "Our DFT code, r²SCAN+SOC single point with density of states (8 atoms, 108 k-points, 864-point k-mesh for the density of states): 17 s on 16 vCPUs (AMD EPYC).", "Together these used 33 vCPU-minutes."]}}